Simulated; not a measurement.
{"formula": "Ta", "space_group": "Im-3m", "property": "a first look at the mean thermal expansion and, from orthorhombic up, each axis's", "method": {"name": "quasi-harmonic phonons in a learned potential, starting from the crystal as relaxed in r²SCAN", "program": "the learned potential PET-MAD", "settings": {"potential": "PET-MAD"}, "run_in": "PET-MAD", "by_quantity": ["bulk modulus: PET-MAD, Reuss's bound at 300 K, on a structure that the potential relaxed and DFT didn't", "Grüneisen parameter, linear thermal expansion: PET-MAD, quasi-harmonic to first order, on a structure that the potential relaxed and DFT didn't, at 300 K", "heat capacity: PET-MAD, quasi-harmonic to first order, at constant pressure, on a structure that the potential relaxed and DFT didn't, at 300 K", "mean linear thermal expansion: PET-MAD, quasi-harmonic to first order, on a structure that the potential relaxed and DFT didn't"], "in_general": "The potential, not DFT, relaxes the crystal, whose phonons are calculated with it pulled and pushed. Grüneisen's relation gives the expansion, at the volume of 0 K. A potential's phonons can change erratically with strain. Which axis expands most is often wrong. The potential gives the forces and stresses. Our own scripts relax the crystal and take its compliance and force constants by finite differences, phonopy interpolates those, and the scripts sum over the modes.", "caveats": ["This first-order formula was chosen here over the full quasi-harmonic one because it matched measured expansions better, and this crystal may have been among those compared."]}, "values": {"mean_linear_thermal_expansion_at_300_K_by_a_learned_potential_in_10⁻⁶/K": 6.4, "mean_linear_thermal_expansion_from_300_to_1000_K_by_a_learned_potential_in_10⁻⁶/K": 6.6, "mean_Grüneisen_parameter_at_300_K_by_a_learned_potential": 1.19, "thermal_pressure_coefficient_at_300_K_by_a_learned_potential_in_MPa/K": 2.64, "Reuss_bulk_modulus_at_300_K_by_a_learned_potential_in_GPa": "136.1 (and 137.1 at 0 K without vibrations)", "heat_capacity_at_constant_pressure_at_300_K_by_a_learned_potential_in_J/(K·mol_of_atoms)": 24.5, "thermal_expansion_along_a_at_300_K_by_a_learned_potential_in_10⁻⁶/K": 6.4, "thermal_expansion_along_b_at_300_K_by_a_learned_potential_in_10⁻⁶/K": 6.4, "thermal_expansion_along_c_at_300_K_by_a_learned_potential_in_10⁻⁶/K": 6.4}, "structure": {"cell": {"a": 3.305}, "sites": [["Ta", "2a", 0, 0, 0]], "relaxed_in": "r²SCAN", "starting_structure": "a measured one from the Crystallography Open Database"}, "notes_on_the_results": {"notes": ["Thermal expansion, quasi-harmonic to first order, in the learned potential PET-MAD, which learned r²SCAN. The potential itself relaxed the crystal, to 18.13 Å³ per atom, and every value here is for that structure, which DFT didn't relax. The phonons are on a dense mesh, with the crystal pulled and pushed a little. It leaves out electrons, spins, defects, melting and other changes of phase, and any anharmonicity beyond the modes' shift with strain.", "At 300 K the mean linear coefficient is 6.4 × 10⁻⁶/K. The mean coefficient is 5.3 at 100 K, 6.2 at 200 K, 6.5 at 400 K, 6.6 at 500 K, 6.6 at 700 K, 6.6 at 1000 K and 6.6 at 1300 K, and averages 6.6 from 300 to 1000 K. The modes and the stiffness are kept as at 0 K, so a real crystal's coefficient usually rises further when hot.", "At 300 K the coefficient is the mean Grüneisen parameter, 1.19, times the heat capacity, 2.23 J/(K cm³), over three times the bulk modulus, 136.8 GPa by Reuss's bound, all at the volume that zero-point motion gives at 0 K. The first two multiply to the thermal pressure coefficient, by which the pressure rises at fixed volume: 2.64 MPa/K.", "The lowest third of the modes, at 74 cm⁻¹ on average, have a Grüneisen parameter of 0.79, and add 1.4 × 10⁻⁶/K to the mean coefficient. For the middle third (110 cm⁻¹) those are 1.17 and 2.1, and for the highest (135 cm⁻¹) 1.61 and 2.9.", "Zero-point motion changes the static crystal's volume by +0.16%, and warming to 300 K by a further +0.45%. That takes the bulk modulus from the static crystal's 137.1 GPa to 136.1. The heat capacity at 300 K is 24.4 J/(K·mol of atoms) at constant volume, and 24.5 at constant pressure."]}, "run_times": {"this_calculation": ["The learned potential PET-MAD, relaxation (1 atom): 14 s on 4 vCPUs (AMD EPYC).", "The learned potential PET-MAD, relaxation, and quasi-harmonic phonons in supercells (1-atom unit cell): 31 s on 4 vCPUs (AMD EPYC).", "Together these used 3.0 vCPU-minutes."]}}